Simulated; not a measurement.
{"formula": "SrZr4(PO4)6", "space_group": "R-3", "property": "point defect", "of": {"defect": "Sr vacancy"}, "method": {"name": "r²SCAN supercell at one k-point, searched from several starting structures in PBEsol, corrected for its size, and set against HSE06's band edges", "program": "VASP 6.6.1, with our DFT code for the band edges and the permittivity, and pydefect 0.10.1 for the correction", "known_error": "This sort of defect wasn't checked systematically, but donors' levels deeper than 0.1 eV were 0.4 eV from measured ones on average, and anion vacancies' 0.6 eV, and localised holes were up to 0.8 eV too deep; formation energies were 0.5 eV off for Schottky and Frenkel pairs, nearly all in halides, and a like calculation of neutral oxygen vacancies was 0.8 eV off."}, "notes": ["Charges from +2 to −2 were calculated, in a supercell of 105 atoms whose images lie 9.3 Å apart. There, at one mean-value k-point, away from Γ, VASP relaxed eight defect structures with PBEsol, and then, with r²SCAN, the best at each charge that the defect held. A relaxation stops, often at its first step in the second functional, once it is predicted to gain under 4 meV more in the first or 8 meV in the second, and that gain is counted. One that runs out of steps may have up to 50 meV left. The size correction (after Kumagai and Oba) uses a static permittivity of 8.9 to 11.9 by axis.", "At a charge of 0 or above, the vacancy's holes can bond the anions around it in many ways. So further starting structures brought those anions together, or moved one towards the empty site. The most promising new structures, if any, were also relaxed in r²SCAN, and count where it finds them clearly lower. A still lower one isn't ruled out.", "The remaining notes are on the crystal's structure and ground state.", "The gap in r²SCAN is typically 20 to 30% too narrow, by our tests."], "caution": "Some of these results are doubtful; see the notes after them.", "structure": {"cell": {"a": 8.738, "c": 23.458}, "sites": [["Sr", "3a", 0, 0, 0], ["Zr", "6c", 0, 0, 0.1496], ["Zr", "6c", 0, 0, 0.3559], ["P", "18f", 0.0083, 0.2907, 0.7476], ["O", "18f", 0.0025, 0.1822, 0.0881], ["O", "18f", 0.0035, 0.8086, 0.1972], ["O", "18f", 0.0568, 0.2201, 0.4029], ["O", "18f", 0.0652, 0.2187, 0.6975]], "relaxed_in": "r²SCAN", "starting_structure": "a calculated one from the Materials Project"}, "values": {"host_band_gap_eV": 6.41, "stable_charges": [0, -1, -2], "further_charges_may_be_stable": true, "transition_levels": [{"charges": "0/-1", "above_valence_band_eV": null, "below_conduction_band_eV": null}, {"charges": "-1/-2", "above_valence_band_eV": 1.86, "below_conduction_band_eV": 4.55, "kind": "hole localised at the defect"}], "formation_energy_with_fermi_level_at_valence_band_top_eV": {"0": null, "-1": 3.93, "-2": 5.79}, "formation_energy_with_fermi_level_in_mid_gap_eV": -0.63, "growth_for_these_energies": {"favours_the_defect": "most", "chemical_potentials_from_elements_at_0_K_eV": {"Sr": -7.6}, "in_equilibrium_with": ["O₂ gas at 1000 K and 1 bar", "solid ZrP₂O₇ (structure by analogy)", "solid Zr₂O(PO₄)₂ from the Materials Project"]}, "opposite_growth": {"chemical_potentials_from_elements_at_0_K_eV": {"Sr": -4.21}, "in_equilibrium_with": ["elemental P", "solid ZrO₂ from the Materials Project", "solid Sr₃(PO₄)₂ from the Materials Project"], "adds_to_formation_energy_eV": 3.39}, "unpaired_electrons": {"-1": 1, "-2": 0}, "capture_of_a_carrier": {"charge_before": -1, "captures": "electron", "zero_phonon_line_eV": 4.56, "relaxation_energy_eV": 1.53, "mean_phonon_energy_meV": 80, "huang_rhys_factor": 19.1, "classical_barrier_to_nonradiative_capture_eV": 1.49, "emission_peak_if_radiative_eV": 3.02, "emission_width_at_300_K_eV": 0.86}}, "ground_state": {"method": "r²SCAN", "program": "our DFT code", "energy_above_hull_meV_per_atom": 0, "magnetic_order": "none"}, "notes_on_the_results": {"notes": ["Aligned by the mean electrostatic potential, HSE06's valence-band top lies 0.81 eV below r²SCAN's, and its conduction-band bottom 0.39 eV above r²SCAN's, whose gap is 5.21 eV with the supercell's settings. Unless it is said below, a deep level stays put while those edges move, so its depth changes by that edge's shift.", "The level (0/−1) isn't given: a further hole may well be held like the one before it, but this method can't show how deeply. At the level (−1/−2) the hole is localised on a pair of O that were 2.48 Å apart. Its energy is taken from the orbital that it empties, in the distorted cell with that orbital filled, since r²SCAN would spread it out, and moves with the valence-band top from r²SCAN to HSE06. It isn't known whether the defect can turn positive.", "At a charge of −2, its 6 nearest O (at first 2.60 Å away) move about 0.15 Å outwards. At a charge of −1 the defect has the localised hole. It is shared by two O, which close from 2.48 to 2.32 Å and hold 59% and 27% of its orbital.", "At a charge of −1 the defect can capture an electron from the conduction-band bottom, which frees 4.56 eV. The atoms then move, by 3.3 amu^½ Å in mass-weighted distance, and give 1.53 eV to phonons, so the emission peaks at 3.02 eV. Of that relaxation, 0.44 eV is the correction for the cell's size, mostly for the ions' polarisation beyond it. The motion and its forces are only those within the cell. By the forces that set off that motion, the phonons' mean energy is 80 meV, and so the Huang–Rhys factor is 19. That makes the band 0.82 eV wide at half its height in the cold, and 0.86 eV at 300 K. The two states' parabolas cross 1.5 eV up, which is the classical barrier to capture without light. Any error in HSE06's gap passes into these energies. Stiff modes rule the phonons' mean energy, so the Huang–Rhys factor is a lower bound. The electron is taken from its band's edge, though by this method it first traps itself in this crystal, by 0.99 eV, which would lower the zero-phonon line by as much. In our tests in GaN, this method's emission peaks were 0.15 to 0.9 eV too low.", "By this method a hole also traps itself in the perfect crystal, by 1.06 eV, so no more than the rest of its depth binds it to the defect.", "These numbers aren't settled, and are only for information. With the Fermi level at the valence-band top, the formation energy came out at 3.71 eV or less at a charge of 0. A bound isn't a run's energy, but that of the next charge with a weakly bound carrier added.", "O₂ is taken as no richer than at 1000 K and 1 bar, and all else is at 0 K. With the Fermi level less than 3.52 eV below the conduction-band bottom its energy is below zero, so it would form until it had pushed the Fermi level back.", "HSE06 often makes so wide a gap too narrow, by a few tenths of an eV or, in the widest, by over 2 eV, so levels may lie further from one edge or both than is given, and one just inside the true gap may be missed. The edges' error also passes into the formation energies of charged states, and of those with a shallow or localised carrier."]}, "run_times": {"this_property": ["Our DFT code, r²SCAN single point (35 atoms, 25 k-points): 13 s on 4 vCPUs (AMD EPYC).", "Our DFT code, HSE06 single point with band energies (35 atoms, 16 k-points, bands at 1 k-point): 96 s on 16 vCPUs (AMD EPYC).", "Our DFT code, r²SCAN single point with band energies (35 atoms, 50 k-points, bands at 4 k-points): 13 s on 16 vCPUs (AMD EPYC).", "Our DFT code, r²SCAN DFPT Γ-point phonons, permittivity and Born charges with their ground state (35 atoms, 25 k-points, further k-points of its own for the field's response): 83 s on 16 vCPUs (AMD EPYC).", "pydefect, finite-size charge corrections, 15 runs: 2 to 5 s each on 4 vCPUs (AMD EPYC), summing to 58 s.", "Its runs, timed or not, include those on the perfect crystal, and any on an element, but not those behind its hull of competing phases."]}}